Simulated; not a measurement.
{"formula": "Ra3InS4Cl", "space_group": "I4/mcm", "property": "electric field gradients and quadrupole couplings", "method": {"name": "r²SCAN+rVV10", "program": "dft", "known_error": "In our tests on 74 crystals, 83 quadrupole couplings of various elements lay typically 10% from the measured ones, and within 25% four times in five, though small ones can be far off."}, "notes": ["The gradients are for atoms at rest. Vzz is the tensor's principal value of largest size. A coupling is the size of eQVzz/h, for the isotope's tabulated quadrupole moment Q (Stone, IAEA, INDC(NDS)-0833, 2021). A site's number counts its element's sites in the structure's order.", "Spin–orbit coupling is left out, which can move the gradients at and beside In. In our tests it moved some heavy elements' by next to nothing, and Bi's in Bi₂Se₃ by over half.", "We haven't compared a gradient at Ra1 and Ra2 with measurement, so the known error doesn't cover it.", "The remaining notes are on the crystal's structure and ground state.", "Nearly all the compounds of Ra from which the hull is built are copies of like elements' compounds, so a missing competing phase is likelier than usual.", "The gap in r²SCAN+rVV10 is typically 20 to 30% too narrow, by our tests."], "values": {"sites": {"Ra1": {"Vzz_1e21_V_per_m2": 9.09, "asymmetry": 0.0}, "Ra2": {"Vzz_1e21_V_per_m2": 9.29, "asymmetry": 0.15}, "In": {"Vzz_1e21_V_per_m2": -4.22, "asymmetry": 0.0, "isotope": "115In", "quadrupole_coupling_size_MHz": 78.9, "highest_NQR_line_MHz": 13.1}, "S": {"Vzz_1e21_V_per_m2": 7.68, "asymmetry": 0.21, "isotope": "33S", "quadrupole_coupling_size_MHz": 12.9, "highest_NQR_line_MHz": 6.5}, "Cl": {"Vzz_1e21_V_per_m2": 0.35, "asymmetry": 0.0, "Vzz_axis": "along c", "isotope": "35Cl", "quadrupole_coupling_size_MHz": 0.699, "highest_NQR_line_MHz": 0.349}}}, "structure": {"cell": {"a": 8.571, "c": 14.588}, "sites": [["Ra", "4a", 0, 0, 0.25], ["Ra", "8h", 0.1544, 0.6544, 0], ["In", "4b", 0, 0.5, 0.25], ["S", "16l", 0.1568, 0.6568, 0.3558], ["Cl", "4c", 0, 0, 0]], "relaxed_in": "r²SCAN+rVV10", "starting_structure": "a guess, made by putting other elements into another crystal's structure, with its cell estimated from like compounds, by learned potentials and a fit to DFT's volumes"}, "ground_state": {"method": "r²SCAN+rVV10", "program": "dft", "energy_above_hull_meV_per_atom": 0, "magnetic_order": "none"}, "notes_on_the_results": {"notes": ["By Löwdin's projections, Cl's p orbital along the axis of Vzz holds 1.83 electrons, and the two across it 1.81 each on average. These counts move charge from anions to cations, so they compare only between sites with like neighbours, and to about 0.03 electron. In our tests an imbalance of under 0.2 electron followed the gradient poorly."]}, "run_times": {"this_property": ["r²SCAN+rVV10 single point with electric field gradients (18 atoms, 75 k-points): 46 s on 4 vCPUs (Intel Xeon).", "r²SCAN+rVV10 single point (18 atoms, 75 k-points): 70 s on 4 vCPUs (Intel Xeon).", "Together these used 7.7 vCPU-minutes."]}}